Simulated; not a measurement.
{"material": "amorphous Si₄₆Sn₁₅Te₃₉", "nominal_atomic_percent": {"Si": 46.0, "Sn": 15.0, "Te": 39.0}, "how_its_cells_were_made": "A learned potential (a NEP) cooled 6 melts of about 100 atoms (starting temperature 1200 K) at 0.7 K/ps, under 0.3 GPa, and another, PET-MAD, annealed them. VASP, in r²SCAN+rVV10 without spin, then relaxed each glass's atoms and volume at 0 K. The melts were cooled under a load, which was chosen to bring six trial glasses near their measured densities. So fast a quench leaves more disorder than a real glass has, and the composition may really crystallise or unmix.", "cell": "Number 2 of 6. One cell's values scatter about the glass's.", "atoms_in_the_cell": {"Si": 46, "Sn": 15, "Te": 39}, "structure": {"method": "A learned potential's quench, last relaxed in r²SCAN+rVV10 by our DFT code.", "cubic_cell_side_angstrom": 14.365, "positions_angstrom": {"Si": [[5.48, 12.19, 3.1], [13.06, 0.95, 6.2], [11.12, 0.48, 4.94], [9.75, 4.19, 4.67], [3.84, 6.23, 7.54], [10.91, 0.34, 13.55], [2.03, 5.35, 2.4], [5.55, 2.43, 4.33], [6.16, 7.81, 9.64], [11.52, 1.38, 2.77], [6.03, 1.01, 0.91], [7.48, 13.14, 3.94], [0.63, 11.81, 6.5], [3.99, 5.41, 5.38], [7.56, 1.16, 4.22], [7.84, 6.55, 8.65], [3.76, 4.39, 1.13], [0.85, 2.27, 1.73], [13.57, 0.64, 1.93], [9.24, 8.22, 11.62], [7.24, 4.64, 7.31], [1.06, 3.61, 3.62], [9.0, 2.95, 7.6], [5.08, 13.23, 1.04], [13.33, 4.28, 4.36], [4.57, 8.24, 13.33], [11.43, 3.75, 3.1], [13.22, 3.32, 6.48], [13.08, 7.15, 2.06], [8.0, 1.61, 1.94], [9.37, 1.99, 5.49], [2.68, 0.93, 2.2], [7.31, 9.42, 10.88], [6.52, 9.54, 13.13], [3.69, 12.48, 4.63], [0.5, 13.95, 5.36], [2.59, 0.18, 4.44], [4.58, 2.41, 2.15], [0.97, 3.96, 7.35], [7.94, 5.15, 3.6], [9.9, 0.47, 1.31], [6.21, 4.61, 5.1], [3.84, 1.64, 5.79], [2.84, 13.6, 0.58], [13.17, 14.23, 14.09], [2.49, 3.56, 5.56]], "Sn": [[9.85, 13.73, 9.01], [11.01, 12.07, 4.5], [4.55, 12.16, 11.07], [2.62, 0.09, 8.0], [1.6, 11.17, 1.03], [12.53, 2.77, 10.63], [10.59, 6.6, 5.83], [12.91, 11.68, 9.5], [6.19, 4.44, 12.81], [3.18, 0.64, 12.7], [6.95, 9.03, 5.21], [1.43, 5.49, 10.93], [11.11, 10.68, 13.88], [6.03, 0.64, 7.23], [13.63, 3.84, 14.02]], "Te": [[6.43, 12.1, 13.45], [11.32, 4.21, 8.02], [4.66, 12.43, 6.97], [13.01, 5.53, 11.52], [7.08, 11.57, 9.66], [9.1, 12.51, 2.0], [8.56, 8.33, 14.09], [4.53, 8.65, 7.89], [2.11, 10.49, 4.9], [2.61, 9.68, 12.91], [13.44, 6.82, 4.55], [1.44, 11.67, 8.91], [10.74, 2.77, 13.1], [5.34, 6.43, 0.76], [3.14, 3.61, 13.17], [12.31, 9.47, 2.03], [9.12, 8.52, 7.82], [4.8, 0.56, 9.81], [8.62, 1.84, 9.8], [8.29, 11.69, 5.86], [0.15, 1.19, 12.43], [7.95, 4.06, 1.25], [13.96, 12.82, 3.18], [12.78, 10.59, 6.73], [1.41, 2.82, 9.54], [1.3, 6.45, 7.92], [11.36, 5.49, 1.22], [12.78, 0.2, 8.63], [13.86, 11.88, 13.39], [6.42, 1.3, 12.84], [0.82, 6.73, 0.66], [3.09, 7.13, 3.81], [5.84, 9.82, 2.53], [4.61, 6.68, 11.31], [5.05, 4.19, 8.67], [8.91, 7.51, 3.44], [11.61, 9.01, 11.56], [8.98, 5.75, 10.83], [10.03, 13.05, 11.87]]}}, "density": {"method": "The volume that VASP's r²SCAN+rVV10 gave after the learned potential's quench.", "known_error": "It was about 4% under the measured density in 32 chalcogenide glasses and films.", "g_per_cm3": 4.51}, "thermal_conductivity": {"method": "Calculated by the harmonic theory of Allen and Feldman, in r²SCAN+rVV10 without spin, by our plane-wave PAW DFT code. That relaxed the cell's atoms again at its volume, to 0.003 eV/Å, and found its force constants by perturbation theory, at 300 eV and Γ. They were interpolated to 4×4×4 wavevectors, with the long-ranged forces of the Born charges. A mode's diffusivity sums its couplings to the others by the heat flux, and we gave that sum's delta function a Gaussian's standard deviation of 0.42 meV, which is four spacings of the lower half of the modes. The modes have Bose–Einstein statistics, and the structure is frozen at every temperature. Anharmonicity, the long free paths of sound waves, any electrons' heat and a film's interfaces are left out.", "known_error": "It usually reads low, and it failed its check on changes. For about 35 chalcogenide glasses and films at room temperature, it gave a median of about 0.75 of the measured value, and 0.6 to 1.15 for eight in ten. Most bulk selenides read about 0.7, as did Ge₂Sb₂Te₅, the best-measured film, while one laboratory's films and two Te-rich glasses mostly read high. It followed the changes among bulk Ge–Ga–Se glasses, but among like tellurides it did worse than assuming none. Other temperatures are unchecked, and many such glasses soften or crystallise below 600 K.", "at_300_k_w_per_m_k": 0.163, "along_x_y_and_z_at_300_k_w_per_m_k": [0.219, 0.12, 0.15], "by_temperature_w_per_m_k": {"100 K": 0.136, "150 K": 0.149, "200 K": 0.157, "250 K": 0.16, "300 K": 0.163, "400 K": 0.166, "500 K": 0.167, "600 K": 0.168}}, "dielectric_response": {"method": "Perturbation theory in r²SCAN+rVV10 by our DFT code, on one shifted k-point, with the ions' part from the harmonic modes at Γ. One soft mode can dominate that part in a cell.", "known_error": "These weren't checked against measurements, and defect levels in a quenched cell's gap can inflate them. In 99 chalcogenide cells the electronic constant was a median 6% above that of a method in VASP, and the static one 9%. In this cell, the program warned that the k-points may be too few for this response.", "electronic_dielectric_constant": 13.8, "static_dielectric_constant": 21.9, "mean_born_charges_e": {"Si": 0.67, "Sn": 2.74, "Te": -1.85}}, "run_times": ["r²SCAN+rVV10 relaxation, perturbation theory with a field and Allen–Feldman sums in our DFT code (100 atoms): 652 s on 16 vCPUs (AMD EPYC)."]}